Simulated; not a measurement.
{"formula": "Ba4Bi3FeO12", "space_group": "Im-3m", "property": "electric field gradients and quadrupole couplings", "method": {"name": "r²SCAN+U (U = 2.5 eV on Fe)", "program": "dft", "known_error": "In our tests on 74 crystals, none a known magnet or with a U, 83 quadrupole couplings lay typically 10% from the measured ones, but small ones can be far off, and in four salts with nearly degenerate d orbitals Fe's Mössbauer splittings were mostly 1.6 to 3 times too large."}, "notes": ["The gradients are for atoms at rest. Vzz is the tensor's principal value of largest size. A coupling is the size of eQVzz/h, for the isotope's tabulated quadrupole moment Q (Stone, IAEA, INDC(NDS)-0833, 2021, and for Bi arXiv:2503.19488). A site's number counts its element's sites in the structure's order. The gradients are calculated with harder PAW data than usual, which can change the gradients at elements other than Bi by about a tenth.", "Spin–orbit coupling is left out, which can move the gradients at and beside Bi. In our tests it moved some heavy elements' by next to nothing, and Bi's in Bi₂Se₃ by over half.", "The gradients are those of the magnetic state, whose order, uneven filling of the orbitals or slight distortion can give a site a gradient or an asymmetry that the structure's symmetry forbids. Where it makes a site's atoms differ, the largest is given. An NQR line leaves out the hyperfine field of that order, which would split it.", "The remaining notes are on the crystal's structure and ground state.", "r²SCAN+U can choose the wrong magnetic order, or give one to a crystal that really has none."], "caution": "Some of these results are doubtful; see the notes after them.", "values": {"sites": {"Ba": {"Vzz_1e21_V_per_m2": -5.26, "asymmetry": 0.0, "isotope": "137Ba", "quadrupole_coupling_size_MHz": 30.0, "highest_NQR_line_MHz": 15.0}, "Bi": {"Vzz_1e21_V_per_m2": -2.02, "asymmetry": 0.0, "Vzz_axis": "along ⟨100⟩ (towards a neighbouring O)", "isotope": "209Bi", "quadrupole_coupling_size_MHz": 20.6, "highest_NQR_line_MHz": 3.44}, "Fe": {"Vzz_1e21_V_per_m2": 0.0}, "O1": {"Vzz_1e21_V_per_m2": 12.1, "asymmetry": 0.0, "isotope": "17O", "quadrupole_coupling_size_MHz": 7.48, "highest_NQR_line_MHz": 2.24}, "O2": {"Vzz_1e21_V_per_m2": 11.2, "asymmetry": 0.0, "isotope": "17O", "quadrupole_coupling_size_MHz": 6.94, "highest_NQR_line_MHz": 2.08}}}, "structure": {"cell": {"a": 8.511}, "sites": [["Ba", "8c", 0.25, 0.25, 0.25], ["Bi", "6b", 0, 0.5, 0.5], ["Fe", "2a", 0, 0, 0], ["O", "12d", 0.25, 0, 0.5], ["O", "12e", 0.2424, 0, 0]], "relaxed_in": "r²SCAN+U (U = 2.5 eV on Fe)", "starting_structure": "a calculated one from the Alexandria database"}, "ground_state": {"method": "r²SCAN+U", "program": "dft", "energy_above_hull_meV_per_atom": 31, "magnetic_order": "ferromagnetic"}, "notes_on_the_results": {"notes": ["At Bi, a coarser mesh of k-points changes the gradient by 10%.", "Among the atoms of Bi, Vzz lies along 3 different directions.", "By Löwdin's projections, Bi's p orbital along the axis of Vzz holds 0.57 electrons, and the two across it 0.55 each on average. These counts move charge from anions to cations, so they compare only between sites with like neighbours, and to about 0.03 electron. In our tests an imbalance of under 0.2 electron followed the gradient poorly.", "At Ba, O1 and O2, a coarser mesh of k-points may change the gradient by up to a quarter, or by 0.04 × 10²¹ V/m² where it is small.", "The remaining notes are on the crystal's structure and ground state.", "The electrons with a U may settle in several states, and this is the lowest that a search found in this cell.", "The crystal comes out as a metal with its U, which suits insulators: a U favours moments, and an order of charges or orbitals that would open a gap can be missed.", "Spin–orbit coupling takes the ground state's density of states at the Fermi level from 0.11 to 0.06 per eV per atom."]}, "run_times": {"this_property": ["r²SCAN+U single point with electric field gradients, 2 runs (20 atoms, spin-polarised, 800 eV cutoff): 42 s (7×7×7 k-mesh) and 44 s (9×9×9 k-mesh) on 16 vCPUs (AMD EPYC).", "r²SCAN+U single point (20 atoms, 256 k-points, spin-polarised): 21 s on 16 vCPUs (AMD EPYC).", "Together these used 29 vCPU-minutes."]}}